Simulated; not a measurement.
{"formula": "Ca8Pd5Pt", "space_group": "I-4", "property": "plasma frequency and Fermi velocity", "method": {"name": "r²SCAN", "program": "The DFT code and BoltzTraP2 26.3.1", "known_error": "In our tests on 28 metals, its plasma frequencies missed the measured ones by 13% in the median and were mostly too high, most of all in the magnets Fe and FeSn, at 1.7 and 2.6 times the measured."}, "notes": ["BoltzTraP2 interpolated the bands from 1760 irreducible k-points. The sums over the Fermi surface are at 300 K, without spin–orbit coupling. The plasma frequency is Drude's, unscreened. All electrons are taken to have one mean free path λ, which isn't calculated. Correlations that make electrons heavier are left out."], "structure": {"cell": {"a": 8.818, "c": 8.789}, "sites": [["Ca", "8g", 0.0647, 0.3185, 0.9485], ["Ca", "8g", 0.0684, 0.1843, 0.3106], ["Pd", "2a", 0, 0, 0], ["Pd", "8g", 0.1217, 0.2505, 0.6308], ["Pt", "2c", 0, 0.5, 0.25]], "relaxed_in": "r²SCAN", "starting_structure": "a calculated one from the Alexandria database"}, "values": {"plasma_frequency_eV": 3.11, "rms_fermi_velocity_1e5_m_per_s": 5.47, "resistivity_times_mean_free_path_1e-16_ohm_m2": 28.6}, "ground_state": {"method": "r²SCAN", "program": "dft", "energy_above_hull_meV_per_atom": 59, "magnetic_order": "none"}, "notes_on_the_results": {"notes": ["On their own k-mesh, these sums have 0.30 states per eV and atom at the Fermi level."]}, "run_times": {"this_property": ["r²SCAN single point with band energies, 10 runs (14 atoms, 5×5×5 k-mesh): from 13 s (bands at 36 k-points) to 2.1 min (bands at 880 k-points) on 16 vCPUs, summing to 8.6 min.", "BoltzTraP2, band interpolation and Boltzmann transport, 5 runs (14 atoms, 7 bands): from 4 s (105 irreducible k-points) to 18 s (1,760 irreducible k-points) on 4 vCPUs (Intel Xeon), summing to 37 s.", "Together these used 2.3 vCPU-hours."]}}